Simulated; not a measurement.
{"formula": "Ba5Al2Si7", "space_group": "C2/m", "property": "band gap", "method": {"name": "HSE06, without phonons or spin–orbit coupling", "program": "dft", "known_error": "In our tests HSE06 closed several narrow gaps, of up to 0.3 eV, and an optical one of 0.75 eV. A zero can also be false where the real crystal has a lower symmetry."}, "structure": {"cell": {"a": 8.512, "b": 10.365, "c": 18.336, "beta": 103.15}, "sites": [["Ba", "4g", 0, 0.2104, 0], ["Ba", "4h", 0, 0.2495, 0.5], ["Ba", "4i", 0.2577, 0, 0.8563], ["Ba", "8j", 0.1531, 0.2247, 0.2875], ["Al", "4i", 0.2766, 0, 0.57], ["Al", "4i", 0.4228, 0, 0.2359], ["Si", "4i", 0.0729, 0, 0.6465], ["Si", "4i", 0.1494, 0, 0.1427], ["Si", "4i", 0.2059, 0, 0.4317], ["Si", "4i", 0.3203, 0, 0.052], ["Si", "4i", 0.434, 0, 0.37], ["Si", "8j", 0.1515, 0.3235, 0.8585]], "relaxed_in": "r²SCAN", "starting_structure": "a guess, made by putting other elements into another crystal's structure, and relaxing or resizing it with learned potentials"}, "values": {"band_gap_eV": 0.0}, "ground_state": {"method": "r²SCAN", "program": "dft", "energy_above_hull_meV_per_atom": 0, "band_gap_eV": 0.0, "magnetic_order": "none"}, "run_times": {"this_property": ["HSE06 single point with band energies (28 atoms, 18 k-points, bands at 10 k-points): 36 s on 32 vCPUs (AMD EPYC)."]}}